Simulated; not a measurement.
{"formula": "Sc3Zn2In4", "space_group": "C2/m", "property": "orbital make-up of the electronic states", "method": {"name": "r²SCAN, with Löwdin's projections of the states", "program": "our DFT code", "known_error": "In our tests on 61 crystals, our DFT code and VASP agreed within 0.05 eV on a centre and 1 point on a share nine times in ten, but another choice of orbitals often changes a share by 10 to 60% of itself, and typically moves a centre by 0.1 eV, or by 0.3 for an early metal's d and 0.7 for a metal's p."}, "notes": ["Our DFT code projects the states on free atoms' orbitals, made orthogonal by Löwdin's method, and our own script averages over energy, so counts and shares are approximate.", "A shell's centre is the mean energy of the middle 80% of its filled states, over all its element's atoms, and its marks are the means around their 10% and 90% points. Its count includes its share of the bonds, so a formally empty shell has one too.", "In our tests against measurement (in arXiv:1505.05245 and arXiv:2007.11150), r²SCAN put the d states of Zn and Cd 1.6 to 3.2 eV too high.", "Energies are from the Fermi level, and states are counted down to −17 eV. A shell may have gaps between its marks, so its centre is a mean and needn't be a level. Weight in a distant band can pull a mark far out, and the centre too.", "Densities of states are of both spins, and are converged to about 5%, except beside narrow peaks and in dips. Those at the Fermi level are averaged over about 0.1 eV, so beside a steep edge they take in its tail.", "The rest of the states lies in shells that aren't named, such as most elements' outer s, or in no orbital, as between the atoms. Most metals' empty p shells aren't projected on, so their neighbours' counts and shares take in part of that weight.", "The d shell of Sc is wide enough to take in part of the neighbours' states, so its weight in the filled states and at the Fermi level can be too high.", "These states are calculated without spin–orbit coupling, which would split In 5p."], "structure": {"cell": {"a": 10.459, "b": 4.651, "c": 8.717, "beta": 118.26}, "sites": [["Sc", "2a", 0, 0, 0], ["Sc", "4i", 0.3349, 0, 0.3358], ["Zn", "4i", 0.3904, 0, 0.7177], ["In", "4i", 0.062, 0, 0.3866], ["In", "4i", 0.286, 0, 0.9383]], "relaxed_in": "r²SCAN", "starting_structure": "a calculated one from the Alexandria database"}, "values": {"filled_shells": {"Sc 3d": {"electrons_per_atom": 2.0, "centre_eV": -1.51, "lower_mark_eV": -5.2, "upper_mark_eV": -0.2}, "Zn 3d": {"electrons_per_atom": 9.9, "centre_eV": -7.65, "lower_mark_eV": -7.9, "upper_mark_eV": -7.5}, "In 5s": {"electrons_per_atom": 1.2, "centre_eV": -6.28, "lower_mark_eV": -8.7, "upper_mark_eV": -2.7}, "In 5p": {"electrons_per_atom": 2.7, "centre_eV": -2.96, "lower_mark_eV": -6.9, "upper_mark_eV": -0.8}}, "states_at_the_fermi_level_per_eV_per_atom": 0.48, "mean_states_per_eV_per_atom_in_ranges_from_the_fermi_level": {"−1.5 to 0 eV": 0.49, "−0.3 to 0 eV": 0.64, "0 to 0.3 eV": 0.45, "0 to 1.5 eV": 0.6}, "shares_at_the_fermi_level_percent": {"Sc 3d": 66, "In 5p": 22, "In 5s": 1, "Zn 3d": 1, "the rest": 9}, "states_at_the_fermi_level_per_eV_per_atom_of_its_element": {"Sc 3d": 0.96, "Zn 3d": 0.011, "In 5s": 0.014, "In 5p": 0.24}}, "ground_state": {"method": "r²SCAN", "program": "our DFT code", "energy_above_hull_meV_per_atom": 52, "magnetic_order": "none"}, "notes_on_the_results": {"notes": ["Within 1.5 eV of the Fermi level the density of states, per eV and atom and averaged over about 0.1 eV, is highest (1.32) at +1.40 eV. Within 1.5 eV of the Fermi level it is lowest (0.30) at +0.85 eV."]}, "run_times": {"this_property": ["Our DFT code, r²SCAN single point with density of states (9 atoms, 9×9×9 k-mesh, 16×16×16 k-mesh for the density of states): 92 s on 16 vCPUs (AMD EPYC)."]}}